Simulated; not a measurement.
{"film": "amorphous In–Zn oxide (In:Zn = 2:1)", "defect": "one H in an oxygen vacancy", "method": "Plane-wave PAW DFT in VASP 6.6.1, with the potentials In_d, Ga_d_GW, Zn, O and H, at 450 eV, in a periodic amorphous cell of about 72 metal atoms, made self-consistent at the one k-point (¼, ¼, ¼). Each run begins with a rough one in PBEsol, which in a charged cell gives a BRMIX warning, as it starts from neutral atoms. Every run is a single point at a structure that r²SCAN relaxed in our DFT code, in a cell that a learned potential had quenched. A defect's structure is a minimum from a search about one site. It needn't be the lowest there, nor its charge the stable one. The cell has one defect for about 100 O, and a uniform background cancels any charge. Its O are matched to the perfect film's by the least movement, which also names any vacant site, and a distance from the defect is from the nearest of that site and its H. r²SCAN and LAK are meta-GGAs, and HSE06 is a screened hybrid. A quadrupole coupling, as NMR sees it, is C_Q = eQV_zz/h, where V_zz is the largest principal value in size of the electric field gradient at the nucleus, with the atoms at rest and no spin. η is that tensor's asymmetry, from 0 to 1, and near 1 the sign of C_Q means little. Q is 2.85783 for ²H, −25.58 for ¹⁷O, 772 for ¹¹⁵In, 107 for ⁷¹Ga and 122 for ⁶⁷Zn, in mb (Pyykkö, Mol. Phys. 116, 1328, 2018), the last good to 8%. The cores are frozen, so their polarisation is left out. The atoms described are any H, any hydroxyl's O, the nearest metal to any H on metal and, where electrons are trapped, the nearby metal or pair of metals whose spheres gain most s electrons in r²SCAN. Beside an H, those must also match the metals that hold the electrons in our DFT code. If that leaves no O or no metal, the most changed one is added, which is that within 4 Å whose 1s level the defect moves most, up or down. In, Ga and Zn count as bonded to O within 2.65, 2.35 and 2.5 Å, and to H within 2.45, 2.2 and 2.25, and H to O within 1.3.", "film's_making": "The film is modelled by 8 cubic, periodic and stoichiometric cells of 168 atoms, with no surface and no hydrogen of their own. A learned potential cooled each from a melt, at 30 K/ps from 1,900 to 700 K, at no pressure. Most compositions were cooled more slowly, but those like this one then tend to crystallise. r²SCAN relaxed the cells to zero pressure, though a cube keeps a shear stress of about 1 GPa, and aged them: it put a vacancy (neutral, and +2) or a proton at each O, or a hydride beside each metal atom, relaxed, undid that and relaxed again, and kept any form that was over 0.04 eV lower with no O–O or metal–metal bond. A wider search can still find lower ones. A sputtered or ALD film isn't made so, and its structure may differ.", "known_errors": "Against PySCF's r²SCAN with all electrons in 11 small molecules, the gradients at In, Ga and Zn were on average 10 to 12% too small with the usual potentials, and 2 to 4% with semicore ones, which free the next s and p shells. With either they were about 4% too small at O, and 3% too large at H. In four cells of amorphous InGaZnO₄, semicore potentials raised In's by 10%, Ga's by 9% and Zn's by 4%. No value here is corrected for that. In five defects' cells with the usual potentials, a cutoff of 600 eV or four k-points moved an element's in r²SCAN by under 1% on average. No larger cell was tried, and no second code has repeated a film.", "lab_check": "Against seven measured couplings of Zn, Ga and O in crystalline oxides and hydroxides, r²SCAN's median miss was 20%, which misses our bar of 15%, LAK's 20% and HSE06's 18%. r²SCAN's were 20 to 26% too small at three Ga, 43% at the one Zn, and up to 17% too large at three O. With semicore potentials, which we tried afterwards, its median miss was 18%. We found none at In or H, or in a film.", "series": "Quadrupole couplings: single H atoms in oxygen vacancies in amorphous In–Zn oxide (In:Zn = 2:1)", "cell": {"name": "cell 5, site 150, from a later search", "atoms_with_no_defect": "In48 Zn24 O96", "side_Å": 12.98, "film's_density_g/cm³": 6.48}, "charge": "−1", "hydrogen_is": "H on metal", "metals_about_the_vacant_site_in_the_perfect_film": "In3", "atoms_within_4_Å_of_the_defect_or_described_below,_by_their_numbers_in_this_cell,_xyz_in_Å": "the vacant site: -0.49 -1.83 0.39; H 167: 0.00 0.00 0.00; In 46: 0.97 -1.58 1.26; In 19: -1.79 0.82 -0.19; In 34: 1.30 1.52 0.54; In 6: 0.56 -3.70 -0.42; O 138: -2.41 -1.33 -0.82; In 0: -2.78 -1.97 1.33; O 93: -0.67 2.17 1.11; O 97: 2.52 -0.21 0.75; O 164: -1.35 0.81 -2.25; O 113: -1.55 -2.71 2.77; O 86: -0.78 -3.34 -2.06; O 81: 0.25 -0.42 2.89; In 36: -0.91 -1.23 -2.55; O 150: 1.55 2.11 -1.41; O 122: -2.58 -3.99 0.40; O 156: -2.58 0.14 1.74; Zn 60: -2.85 -3.30 -1.40; O 117: 0.47 -4.93 1.41; In 10: -1.36 1.22 2.99; O 89: 1.00 -1.06 -3.33; O 75: 2.50 -3.23 -1.19; O 110: 2.63 -3.06 1.95; O 102: 1.94 2.02 2.47; In 8: -1.72 -4.83 2.29; Zn 59: 2.53 -1.77 -2.49", "about_this_form": ["This form is a minimum in r²SCAN, but not in HSE06. Relaxing it in HSE06 in our DFT code led to another structure, with a move of 0.7 Å. All values here, HSE06's included, are at r²SCAN's structure.", "In r²SCAN this form's highest filled level lies over the conduction edge or within 0.3 eV of it, so in a larger cell the band may take its electrons.", "Its H is bonded as at charge +1, and metals nearby trap the two further electrons. Except in Ga-rich films with no In, such forms nearly always lie over their site's form at +1 in HSE06, even with the Fermi level at the conduction edge."], "nuclei": [{"nucleus": "²H of atom 167", "is": "an H on metal", "neighbours_(and_how_many_O_each_metal_has)": "In at 1.97 Å (5 O), In at 2.07 Å (4 O), In at 2.24 Å (3 O); nearest O at 2.53 and 2.64 Å", "C_Q_MHz": {"r²SCAN": 0.026, "LAK": 0.028, "HSE06": 0.027}, "η": {"r²SCAN": 0.95, "LAK": 0.95, "HSE06": 0.94}}, {"nucleus": "¹⁷O of atom 93", "is": "the most changed O within 4 Å", "neighbours_(and_how_many_O_each_metal_has)": "In at 2.16 Å (4 O), In at 2.18 Å (5 O), In at 2.21 Å (6 O), In at 2.21 Å (6 O)", "from_the_defect_Å": 2.53, "in_the_perfect_film": "In at 2.14 Å (4 O), In at 2.15 Å (5 O), In at 2.25 Å (6 O), In at 2.34 Å (6 O)", "moved_from_there_Å": 0.25, "in_the_perfect_film_in_r²SCAN": {"C_Q_MHz": 2.51, "η": 0.18}, "C_Q_MHz": {"r²SCAN": 1.66, "LAK": 1.59, "HSE06": 1.68}, "η": {"r²SCAN": 0.46, "LAK": 0.46, "HSE06": 0.42}}, {"nucleus": "¹¹⁵In of atom 19", "is": "the nearest metal to an H on metal", "neighbours": "O at 2.11, 2.11, 2.18, 2.19 and 2.32 Å; H at 1.97 Å; nearest metal In at 3.22 Å", "from_the_defect_Å": 1.97, "in_the_perfect_film": "O at 2.05, 2.10, 2.14, 2.15 and 2.40 Å; nearest metal Zn at 3.18 Å", "moved_from_there_Å": 0.15, "in_the_perfect_film_in_r²SCAN": {"C_Q_MHz": 376, "η": 0.47}, "C_Q_MHz": {"r²SCAN": 268, "LAK": 264, "HSE06": 281}, "η": {"r²SCAN": 0.15, "LAK": 0.15, "HSE06": 0.14}}, {"nucleus": "¹¹⁵In of atom 46", "is": "a metal with a share of the trapped electrons", "neighbours": "O at 2.13, 2.13 and 2.33 Å; H at 2.24 Å; nearest metal In at 2.73 Å", "from_the_defect_Å": 1.71, "in_the_perfect_film": "O at 2.03, 2.05, 2.13, 2.14 and 2.41 Å; nearest metal In at 3.09 Å", "moved_from_there_Å": 0.34, "s_electrons_gained_in_r²SCAN": 0.15, "in_the_perfect_film_in_r²SCAN": {"C_Q_MHz": -208, "η": 0.33}, "C_Q_MHz": {"r²SCAN": -347, "LAK": -365, "HSE06": -368}, "η": {"r²SCAN": 0.51, "LAK": 0.49, "HSE06": 0.5}}, {"nucleus": "¹¹⁵In of atom 6", "is": "a metal with a share of the trapped electrons", "neighbours": "O at 2.14, 2.15, 2.15 and 2.21 Å; nearest metal In at 2.73 Å", "from_the_defect_Å": 2.3, "in_the_perfect_film": "O at 2.10, 2.14, 2.15, 2.16, 2.18 and 2.54 Å; nearest metal In at 3.09 Å", "moved_from_there_Å": 0.47, "s_electrons_gained_in_r²SCAN": 0.1, "in_the_perfect_film_in_r²SCAN": {"C_Q_MHz": 171, "η": 0.19}, "C_Q_MHz": {"r²SCAN": -233, "LAK": -248, "HSE06": -247}, "η": {"r²SCAN": 0.4, "LAK": 0.37, "HSE06": 0.37}}], "other_atoms_within_4_Å": {"columns": "the atom (and its neighbours), its distance from the defect in Å, C_Q in MHz in the perfect film in r²SCAN, the same here in r²SCAN, LAK and HSE06, and η here in r²SCAN", "rows": ["In 34 (4 O and 1 H, was 4 O) 2.07 -380 252 249 264 0.74", "O 138 (In4Zn) 2.33 2.53 -2.01 -1.91 -2.12 0.60", "In 0 (5 O, was 6 O) 2.48 -157 -302 -299 -320 0.80", "O 97 (In3) 2.64 5.54 4.95 4.61 5.22 0.61", "O 164 (In3) 2.75 5.99 5.34 4.92 5.61 0.13", "O 113 (In3, was In3Zn) 2.75 3.17 4.08 3.81 4.37 0.69", "O 86 (In3Zn) 2.89 -3.47 -3.16 -2.96 -3.40 0.85", "O 81 (In4) 2.93 -2.30 -2.84 -2.67 -2.96 0.16", "In 36 (5 O) 2.97 166 127 126 134 0.62", "O 150 (In2Zn) 2.98 4.26 4.54 4.23 4.74 0.73", "O 122 (In2Zn2, was In3Zn2) 3.00 2.69 4.39 4.05 4.64 0.51", "O 156 (In3Zn) 3.12 -2.15 -2.71 -2.57 -2.83 0.30", "Zn 60 (5 O) 3.31 -14.4 -19.1 -19.6 -19.9 0.64", "O 117 (In4) 3.40 2.92 2.50 2.34 2.58 0.16", "In 10 (6 O) 3.50 -227 -240 -239 -251 0.93", "O 89 (In2Zn) 3.63 5.67 5.85 5.41 6.10 0.39", "O 75 (InZn3, was In2Zn2) 3.66 -2.48 3.99 3.71 4.21 0.49", "O 110 (In2Zn2) 3.70 -2.02 2.16 2.14 2.23 0.81", "O 102 (In2Zn2) 3.74 4.28 3.68 3.49 3.79 0.35", "In 8 (6 O) 3.75 166 146 144 155 0.42", "Zn 59 (4 O) 3.97 -12.8 -19.5 -19.8 -20.3 0.87"]}, "run_times": ["r²SCAN ground state, with core levels and field gradients, in VASP, 2 runs (168 atoms): 785 to 1,322 s each on 16 vCPUs (AMD EPYC, Intel Xeon).", "LAK ground state, with core levels and field gradients, in VASP (168 atoms): 750 s on 16 vCPUs (AMD EPYC).", "HSE06 ground state, with core levels and field gradients, in VASP (168 atoms): 2,423 s on 16 vCPUs (Intel Xeon)."]}